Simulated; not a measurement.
{"formula": "Ba9Sn3N2", "space_group": "P-3m1", "property": "relaxed structure and formation energy", "method": {"name": "r²SCAN", "program": "dft", "known_error": "On alloys and other crystals with few anions or none in our tests, it missed measured formation enthalpies by 0.05 eV per atom and volumes by 1.5% on average. Its competing phases and elements may have used one too. Put on one zero, their energies agreed within 0.13 meV per atom in nine of ten, but about one magnetic run in fifty ended in another state."}, "notes": ["A learned potential took the relaxation's first steps, and DFT finished it. No distortion of lower symmetry was looked for, except any that an order of spins or orbitals brings, so the crystal may be unstable against one.", "The values with spin–orbit coupling rest on a further run, with no atom moved. All the others leave it out.", "The hull is built from a list of measured and predicted phases of these elements, in the same method. Most of those were relaxed by a learned potential and then loosely by DFT, which in a few left the potential's cell as it was.", "The states at the Fermi level are averaged over about 0.1 eV.", "A label such as Ba1 counts that element's sites, in the structure's order.", "The formation energy is relative to bcc Ba, grey Sn and N₂ molecules.", "Our list of phases has no other structure of this formula, so none was compared."], "caution": "Some of these results are doubtful; see the notes after them.", "values": {"formation_energy_eV_per_atom": -0.751, "energy_above_hull_meV_per_atom": 0, "cohesive_energy_eV_per_atom": 3.44, "band_gap_eV": 0.0, "states_at_fermi_level_per_eV_per_atom": 0.17, "unenhanced_sommerfeld_coefficient_mJ_per_K2_per_mol_of_atoms": 0.39, "density_g_per_cm3": 5.26, "volume_Å3_per_atom": 36.56, "magnetic_order": "none", "formation_energy_with_spin_orbit_eV_per_atom": -0.753, "band_gap_with_spin_orbit_eV": 0.0, "states_at_fermi_level_with_spin_orbit_per_eV_per_atom": 0.19, "dimensions_of_bonding": 3, "is_polar": false, "nearest_neighbours_Å": {"Ba–N": 2.54, "Ba–Sn": 3.91}, "neighbours": {"Ba1": "2 N at 2.87 Å (180° apart), 8 Ba (4 at 3.82 and 4 at 3.91 Å) and 4 Sn (2 at 3.91 and 2 at 3.94 Å)", "Ba2": "1 N at 2.54 Å, 4 Ba (2 at 3.72 and 2 at 3.82 Å) and 4 Sn (1 at 3.91, 2 at 3.92 and 1 at 3.94 Å)", "Sn1": "12 Ba at 3.91 Å [cuboctahedron]", "Sn2": "12 Ba (6 at 3.92 and 6 at 3.94 Å) [cuboctahedron]", "N": "6 Ba (3 at 2.54 and 3 at 2.87 Å) [NBa₆ octahedron, uneven bonds, angles 86 to 94°]"}, "lowest_mixture_of_other_formulas": [{"formula": "Ba6Sn2N", "space_group": "P2_1/c", "share_of_atoms": 0.643, "formation_energy_eV_per_atom": -0.735, "structure_is_from": "Alexandria"}, {"formula": "Ba3SnN", "space_group": "P6_3/mmc", "share_of_atoms": 0.357, "formation_energy_eV_per_atom": -0.734, "structure_is_from": "Alexandria"}], "energy_above_that_mixture_meV_per_atom": -17}, "structure": {"cell": {"a": 7.828, "c": 9.646}, "sites": [["Ba", "3e", 0.5, 0, 0], ["Ba", "6i", 0.1748, 0.8252, 0.3229], ["Sn", "1a", 0, 0, 0], ["Sn", "2d", "1/3", "2/3", 0.665], ["N", "2d", "1/3", "2/3", 0.1831]], "relaxed_in": "r²SCAN", "before_relaxation": {"source": "a calculated one from the Alexandria database", "space_group": "P-3m1", "cell": {"a": 7.905, "c": 9.746}, "sites": [["Ba", "3e", 0.5, 0, 0], ["Ba", "6i", 0.174, 0.826, 0.3238], ["Sn", "1a", 0, 0, 0], ["Sn", "2d", "1/3", "2/3", 0.6648], ["N", "2d", "1/3", "2/3", 0.1819]]}}, "notes_on_the_results": {"notes": ["The relaxed crystal is itself among the listed phases, one from Alexandria.", "No lower state came from starting with parallel or opposed spins.", "It has no gap, as the valence and conduction bands overlap, by at least 0.24 eV.", "With spin–orbit coupling it has no gap, as the valence and conduction bands overlap by at least 0.21 eV. Without it there is none, as they overlap by at least 0.24 eV. The two overlaps come from different k-points, so a change in them needn't all be the coupling's.", "Its bands, in r²SCAN, touch or overlap only slightly, and that functional can close a real gap."]}, "run_times": {"relaxation_and_ground_state": ["The learned potential PET-MAD, first guess at the structure, which DFT may not use (14 atoms): 16 s on 4 vCPUs (AMD EPYC).", "r²SCAN single point, 3 runs (14 atoms): from 15 s (100 k-points, light settings) to 21 s (144 k-points, light settings) on 4 vCPUs (AMD EPYC), summing to 55 s.", "r²SCAN single point, 7 runs (spin-polarised, light settings): from 10 s to 38 s (both of those: 14 atoms, 100 k-points) on 16 vCPUs (AMD EPYC), summing to 2.3 min.", "r²SCAN relaxation, 2 runs (14 atoms): 15 s (100 k-points, 6 steps) and 15 s (240 k-points, 2 steps) on 16 vCPUs (AMD EPYC).", "r²SCAN single point with band energies, 4 runs (14 atoms, 100 k-points): from 9 s (bands at 17 k-points) to 26 s (bands at 197 k-points) on 16 vCPUs (AMD EPYC), summing to 64 s.", "r²SCAN single point with density of states (14 atoms, 36 k-points, 288-point k-mesh for the density of states): 10 s on 16 vCPUs (AMD EPYC).", "r²SCAN+SOC single point with density of states (14 atoms, 36 k-points, 288-point k-mesh for the density of states): 22 s on 16 vCPUs (AMD EPYC).", "r²SCAN+SOC single point with band energies (14 atoms, 36 k-points, bands at 12 k-points): 18 s on 16 vCPUs (AMD EPYC).", "Together these used 80 vCPU-minutes."]}}